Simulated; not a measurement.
{"formula": "Sr2MgSi2O7", "space_group": "P-42_1m", "property": "the gap and the moments in a hybrid functional", "method": {"name": "a hybrid functional, starting from the crystal as relaxed in r²SCAN", "program": "dft", "settings": {"hybrid": "r2SCAN0"}, "run_in": "r²SCAN0", "as_run": ["The DFT code calculated the crystal as relaxed in r²SCAN, with no atom moved, in r²SCAN0, which has 25% exact exchange at every range, with the rest of exchange and correlation from r²SCAN."], "in_general": "Bands and any moments are made self-consistent in the hybrid from the ground state's magnetic order, with atoms held and without spin–orbit coupling. The less a crystal screens, the more exact exchange it needs. In our tests against 125 nonmagnetic solids' measured gaps, HSE06 was mostly nearer where PBE0 gave under 5 eV, which averaged 0.5 too wide. PBE0 was nearer above. Beyond 6.5 eV both fell short. The DFT code gives the levels and the moments, and our own scripts find the band edges among them."}, "notes": ["The DFT code calculated the crystal as relaxed in r²SCAN, with no atom moved, in r²SCAN0, which has 25% exact exchange at every range, with the rest of exchange and correlation from r²SCAN."], "values": {"band_gap_by_r²SCAN0_in_eV": 7.4}, "structure": {"cell": {"a": 8.013, "c": 5.163}, "sites": [["Sr", "4e", 0.1653, 0.6653, 0.492], ["Mg", "2a", 0, 0, 0], ["Si", "4e", 0.3613, 0.8613, 0.0561], ["O", "2c", 0, 0.5, 0.8369], ["O", "4e", 0.3601, 0.8601, 0.7454], ["O", "8f", 0.0794, 0.1899, 0.8019]], "relaxed_in": "r²SCAN", "starting_structure": "a measured one from the Crystallography Open Database"}, "notes_on_the_results": {"notes": ["Band gap (r²SCAN0): 7.40 eV, indirect, from Z to Γ. The least direct gap is 7.71 eV, at Γ. r²SCAN's own gap is 5.26 eV, and its least direct gap is 5.54 eV."]}, "run_times": {"this_calculation": ["r²SCAN0 single point (24 atoms, 16 k-points): 20 s on 16 vCPUs (Intel Xeon)."]}}